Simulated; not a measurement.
{"formula": "Ni3Bi4", "space_group": "C2/m", "property": "Bader charges", "method": {"name": "r²SCAN, with Bader's analysis of the density", "program": "our DFT code", "known_error": "In our tests on over 100 crystals, our DFT code's and VASP's mean charges of an element differed by 0.01 e in the median, and by about 0.3 e at most, in perchlorates, where our DFT code's match a calculation with all the electrons."}, "notes": ["Sites are numbered by element in the order of the structure's list, and are given only where an element's atoms differ by 0.05 e or more.", "A Bader charge is not an oxidation state: in a salt it's usually smaller, and in an alloy it also counts how the atoms share the space.", "Our own script averages the atoms' charges, and gives any maximum of the density on a bond between two like atoms of a non-metal or metalloid to those atoms.", "Electrons between the atoms, as in an electride, count as an atom's unless the density has a maximum there.", "The values leave out spin–orbit coupling."], "caution": "The crystal's structure or ground state is in some doubt; see the notes after the results.", "structure": {"cell": {"a": 12.878, "b": 4.038, "c": 6.937, "beta": 123.32}, "sites": [["Ni", "2a", 0, 0, 0], ["Ni", "4i", 0.2458, 0, 0.2422], ["Bi", "4i", 0.1305, 0, 0.7893], ["Bi", "4i", 0.3747, 0, 0.7035]], "relaxed_in": "r²SCAN", "starting_structure": "a calculated one from the Alexandria database"}, "values": {"mean_charges_e": {"Ni": -0.23, "Bi": 0.17}, "charges_of_unlike_sites_e": {"Ni1": -0.14, "Ni2": -0.27}, "mean_basin_volumes_Å3": {"Ni": 14.3, "Bi": 27.0}}, "ground_state": {"method": "r²SCAN", "program": "our DFT code", "energy_above_hull_meV_per_atom": 16, "magnetic_order": "none"}, "notes_on_the_results": {"notes": ["The remaining notes are on the crystal's structure and ground state.", "The crystal's relaxation moved far from the starting structure."]}, "run_times": {"this_property": ["Our DFT code, r²SCAN single point with Bader charges (7 atoms, 576 k-points): 65 s on 4 vCPUs (Intel Xeon)."]}}